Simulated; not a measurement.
{"formula": "FeCo5Ga6", "space_group": "Immm", "property": "plasma frequency and Fermi velocity", "method": {"name": "r²SCAN", "program": "The DFT code and BoltzTraP2 26.3.1", "known_error": "In our tests on 28 metals, its plasma frequencies missed the measured ones by 13% in the median and were mostly too high, most of all in the magnets Fe and FeSn, at 1.7 and 2.6 times the measured."}, "notes": ["BoltzTraP2 interpolated the bands from 2244 irreducible k-points. The sums over the Fermi surface are at 300 K, without spin–orbit coupling. The plasma frequency is Drude's, unscreened. All electrons are taken to have one mean free path λ, which isn't calculated. Correlations that make electrons heavier are left out.", "These are the figures of the magnetic order that is given, and can change much with that order.", "The remaining notes are on the crystal's structure and ground state.", "r²SCAN puts the magnetic metals Cr, Fe and Co too low in energy beside many of their compounds, so one that has been made can seem unstable, most of all where that element is among its competing phases.", "r²SCAN can give a metal moments that are too large, or that the real one lacks, and can choose the wrong order."], "structure": {"cell": {"a": 3.999, "b": 5.881, "c": 12.001}, "sites": [["Fe", "2a", 0, 0, 0], ["Co", "2d", 0.5, 0, 0.5], ["Co", "4i", 0, 0, 0.3329], ["Co", "4j", 0.5, 0, 0.1689], ["Ga", "4h", 0, 0.2492, 0.5], ["Ga", "8l", 0, 0.2504, 0.1661]], "relaxed_in": "r²SCAN", "starting_structure": "a calculated one from the Alexandria database"}, "values": {"plasma_frequency_eV": 3.21, "rms_fermi_velocity_1e5_m_per_s": 3.93, "resistivity_times_mean_free_path_1e-16_ohm_m2": 20.2, "lowest_plasma_frequency_eV": 2.68, "highest_plasma_frequency_eV": 3.62, "resistivity_times_mean_free_path_along_best_axis_1e-16_ohm_m2": 15.8, "resistivity_times_mean_free_path_along_worst_axis_1e-16_ohm_m2": 26.7}, "ground_state": {"method": "r²SCAN", "program": "dft", "energy_above_hull_meV_per_atom": 73, "magnetic_order": "antiferromagnetic"}, "notes_on_the_results": {"notes": ["The plasma frequency is 3.62 eV along a, 3.26 along b and 2.68 along c, with a root mean square of 3.21.", "The resistivity times λ is 15.8 × 10⁻¹⁶ Ω m² along a, 20.8 along b and 26.7 along c, with a harmonic mean of 20.2."]}, "run_times": {"this_property": ["r²SCAN single point with band energies, 18 runs (24 atoms, 324 k-points, spin-polarised): from 38 s (bands at 56 k-points) to 2.2 min (bands at 320 k-points) on 16 vCPUs (AMD EPYC), summing to 30 min.", "BoltzTraP2, band interpolation and Boltzmann transport, 5 runs (24 atoms): from 5 s (22 bands, 56 irreducible k-points) to 36 s (24 bands, 2,244 irreducible k-points) on 4 vCPUs (AMD EPYC), summing to 68 s.", "Together these used 8.1 vCPU-hours."]}}